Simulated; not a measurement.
{"formula": "Cs2FeTiS4", "space_group": "Fddd", "property": "magnetic ground state among collinear orders", "method": {"name": "r²SCAN+rVV10", "program": "dft", "known_error": "On insulators without a U in our tests, it told rightly whether a magnet has a net moment or is an antiferromagnet in 124 of 135, missed measured ordered moments by 0.4 μB on average, and gave an order to 9 of 22 that really have none. Its competing phases and elements may have used any of our builds. Put on one zero, their energies agreed within 0.13 meV per atom in nine of ten, but about one magnetic run in fifty ended in another state."}, "notes": ["The moments are spins alone, and a site's is that within a sphere whose radius is about 0.4 of its atom's shortest bond.", "r²SCAN's large moments can open a gap in a chalcogenide or pnictide of Fe, Co or Ni that is really a metal, as FeSe is, though a real gap may also be over twice as wide.", "r²SCAN puts the magnetic metals Cr, Fe and Co too low in energy beside many of their compounds, so this crystal's energy above the hull may be too high."], "caution": "Some of these results are doubtful; see the notes after them.", "values": {"magnetic_order": "antiferromagnetic", "kind_of_order_is_decided_in_this_method": true, "net_moment_μB_per_formula_unit": 0.0, "site_moments_μB": {"Fe": [3.22, -3.22], "S": [0.07, -0.07]}, "list_of_orders": [{"order": "the ground state's order (spins opposed in none of the Fe–Fe pairs at 5.59 Å and all at 7.19 Å)", "energy_meV_per_magnetic_atom": -1.4}, {"order": "spins opposed in none of the Fe–Fe pairs at 5.59 Å and half at 7.19 Å", "energy_meV_per_magnetic_atom": -1.2}, {"order": "parallel spins", "energy_meV_per_magnetic_atom": 0}, {"order": "spins opposed in all of the Fe–Fe pairs at 5.59 Å and 1/4 at 7.19 Å", "energy_meV_per_magnetic_atom": 0.8}]}, "structure": {"origin_choice": 2, "cell": {"a": 5.586, "b": 14.033, "c": 24.469}, "sites": [["Cs", "16g", 0.125, 0.125, 0.3005], ["Fe", "8a", 0.125, 0.125, 0.125], ["Ti", "8b", 0.125, 0.125, 0.625], ["S", "32h", 0.1226, 0.2815, 0.8239]], "relaxed_in": "r²SCAN+rVV10", "starting_structure": "a guess, made by putting other elements into another crystal's structure, and relaxing or resizing it with learned potentials"}, "ground_state": {"method": "r²SCAN+rVV10", "program": "dft", "energy_above_hull_meV_per_atom": 2}, "notes_on_the_results": {"notes": ["By their coarse meshes of k-points, the list's energies can be several meV off.", "Spins are parallel out to 5.59 Å, and opposed in all of the Fe–Fe pairs at 7.19 Å and in none at 7.55 Å. The spins form alternating (001) layers, 6.1 Å apart.", "This is the lowest state found from six collinear starts. The list's distances and energies, per Fe, are from rougher runs with fewer k-points, on the structure relaxed from parallel spins. With the full k-points, and relaxed only where that promised a gain, this state lies 1.4 meV per Fe below parallel spins. Relaxing this order promised next to no gain, so its structure is the one to which the parallel start relaxed. The list leaves out further states, from +1.3 up."]}}